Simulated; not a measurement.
{"formula": "InSe", "space_group": "P6_3/mmc", "property": "point defect", "of": {"defect": "O on Se's site"}, "method": {"name": "r²SCAN+rVV10 supercell at one k-point, searched from several starting structures in PBEsol, corrected for its size, and set against HSE06's band edges", "program": "VASP 6.6.1, with our DFT code for the band edges and the permittivity, and pydefect 0.10.1 for the correction", "known_error": "This sort of defect wasn't checked systematically, but donors' levels deeper than 0.1 eV were 0.4 eV from measured ones on average, and anion vacancies' 0.6 eV; formation energies were 0.5 eV off for Schottky and Frenkel pairs, nearly all in halides, and a like calculation of neutral oxygen vacancies was 0.8 eV off."}, "notes": ["Charges from +2 to −2 were calculated, in a supercell of 56 atoms whose images lie 10.6 Å apart. There, at one mean-value k-point, away from Γ, VASP relaxed 15 defect structures with PBEsol, and then, with r²SCAN+rVV10, the best at each charge that the defect held. A relaxation stops, often at its first step in the second functional, once it is predicted to gain under 4 meV more in the first or 8 meV in the second, and that gain is counted. One that runs out of steps may have up to 50 meV left. The size correction (after Kumagai and Oba) uses a static permittivity of 7.4 to 10.5 by axis.", "O₂ is taken as no richer than at 1000 K and 1 bar, and all else is at 0 K."], "caution": "Some of these results are doubtful; see the notes after them.", "values": {"host_band_gap_eV": 1.2, "stable_charges": [0], "transition_levels": [], "formation_energy_with_fermi_level_at_valence_band_top_eV": {"0": 0.86, "-1": 2.69}, "formation_energy_with_fermi_level_in_mid_gap_eV": 0.86, "growth_for_these_energies": {"favours_the_defect": "most", "chemical_potentials_from_elements_at_0_K_eV": {"O": -3.18, "Se": -1.31}, "in_equilibrium_with": ["elemental In", "solid In₂O₃ from the Materials Project"]}}, "structure": {"cell": {"a": 4.017, "c": 16.931}, "sites": [["In", "4f", "1/3", "2/3", 0.1677], ["Se", "4f", "1/3", "2/3", 0.5928]], "relaxed_in": "r²SCAN+rVV10", "starting_structure": "a calculated one from the Materials Project"}, "ground_state": {"method": "r²SCAN+rVV10", "program": "our DFT code", "energy_above_hull_meV_per_atom": 0, "magnetic_order": "none"}, "notes_on_the_results": {"notes": ["Aligned by the mean electrostatic potential, HSE06's valence-band top lies 0.18 eV below r²SCAN+rVV10's, and its conduction-band bottom 0.17 eV above r²SCAN+rVV10's, whose gap is 0.84 eV with the supercell's settings. Unless it is said below, a deep level stays put while those edges move, so its depth changes by that edge's shift.", "The defect is neutral at every Fermi level, with no level in the gap.", "At a charge of 0, it has 3 In at 2.17 Å, where Se had 3 In at 2.64 Å, and lies 0.7 Å off the site.", "With the Fermi level at the valence-band top, the formation energy is 4.25 eV at a charge of +2 and 4.34 eV at +1. By these runs those charges are never stable, and in a larger cell the defect may not keep them.", "At a charge of −1, where it isn't stable, the last carriers may be the band's own, which only so small a cell holds near the defect. An electron that might trap itself beside it wasn't sought. Only the nearest neighbours are listed, so longer bonds may be left out.", "The remaining notes are on the crystal's structure and ground state.", "At its size, the gap in r²SCAN+rVV10 is typically 20 to 40% too narrow, by our tests, and can be under half the real one."]}, "run_times": {"this_property": ["Our DFT code, r²SCAN single point, 2 runs (8 atoms): 5 s (72 k-points) and 9 s (243 k-points) on 4 vCPUs (Intel Xeon 6975P-C).", "Our DFT code, r²SCAN single point with band energies, 3 runs (8 atoms): from 6 s (98 k-points, bands at 4 k-points) to 9 s (128 k-points, bands at 78 k-points) on 4 vCPUs, summing to 23 s.", "Our DFT code, HSE06 single point (8 atoms, 98 k-points): 26 s on 16 vCPUs (AMD EPYC).", "Our DFT code, r²SCAN DFPT Γ-point phonons, permittivity and Born charges with their ground state (8 atoms, 128 k-points, 128-point k-mesh for the density and further k-points of its own for the field's response): 24 s on 16 vCPUs (AMD EPYC).", "pydefect, finite-size charge corrections, 16 runs: 2 to 4 s each on 4 vCPUs (AMD EPYC), summing to 43 s.", "Its runs, timed or not, include those on the perfect crystal, and any on an element, but not those behind its hull of competing phases."]}}